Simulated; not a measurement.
{"formula": "YbPdH3", "space_group": "Pm-3m", "property": "orbital make-up of the electronic states", "method": {"name": "r²SCAN, with Löwdin's projections of the states", "program": "our DFT code", "known_error": "In our tests on 61 crystals, our DFT code and VASP agreed within 0.05 eV on a centre and 1 point on a share nine times in ten, but another choice of orbitals often changes a share by 10 to 60% of itself, and typically moves a centre by 0.1 eV, or by 0.3 for an early metal's d and 0.7 for a metal's p."}, "notes": ["Our DFT code projects the states on free atoms' orbitals, made orthogonal by Löwdin's method, and our own script averages over energy, so counts and shares are approximate.", "A shell's centre is the mean energy of the middle 80% of its filled states, over all its element's atoms, and its marks are the means around their 10% and 90% points. Its count includes its share of the bonds, so a formally empty shell has one too.", "Energies are from the Fermi level, and states are counted down to −12 eV, or −17 for Yb 5d. A shell may have gaps between its marks, so its centre is a mean and needn't be a level. Weight in a distant band can pull a mark far out, and the centre too.", "Densities of states are of both spins, and are converged to about 5%, except beside narrow peaks and in dips. Those at the Fermi level are averaged over about 0.1 eV, so beside a steep edge they take in its tail.", "The rest of the states lies in shells that aren't named, such as most elements' outer s, or in no orbital, as between the atoms. Most metals' empty p shells aren't projected on, so their neighbours' counts and shares take in part of that weight.", "The d shell of Yb is wide enough to take in part of the neighbours' states, so its weight in the filled states and at the Fermi level can be too high.", "These states are calculated without spin–orbit coupling, which would split Yb 4f.", "The remaining notes are on the crystal's structure and ground state.", "r²SCAN binds trivalent Yb too weakly, by about 0.6 eV for each Yb atom beyond its usual error, and divalent YbCl₂ by 0.4, in our tests against measurement. It also puts Yb's filled 4f levels too high, which narrows the gap of a compound of divalent Yb or closes it."], "structure": {"cell": {"a": 3.692}, "sites": [["Yb", "1a", 0, 0, 0], ["Pd", "1b", 0.5, 0.5, 0.5], ["H", "3c", 0, 0.5, 0.5]], "relaxed_in": "r²SCAN", "starting_structure": "a calculated one from the Materials Project"}, "values": {"filled_shells": {"Yb 5d": {"electrons_per_atom": 1.7, "centre_eV": -4.97, "lower_mark_eV": -8.3, "upper_mark_eV": -0.7}, "Yb 4f": {"electrons_per_atom": 13.8, "centre_eV": -0.28, "lower_mark_eV": -0.3, "upper_mark_eV": -0.2}, "Pd 4d": {"electrons_per_atom": 9.3, "centre_eV": -4.37, "lower_mark_eV": -7.2, "upper_mark_eV": -2.4}, "H 1s": {"electrons_per_atom": 1.1, "centre_eV": -6.68, "lower_mark_eV": -8.7, "upper_mark_eV": -2.4}}, "states_at_the_fermi_level_per_eV_per_atom": 0.26, "mean_states_per_eV_per_atom_in_ranges_from_the_fermi_level": {"−1.5 to 0 eV": 1.98, "−0.3 to 0 eV": null, "0 to 0.3 eV": 0.18, "0 to 1.5 eV": 0.14}, "shares_at_the_fermi_level_percent": {"Yb 4f": 55, "Yb 5d": 19, "Pd 4d": 13, "H 1s": 9, "the rest": 4}, "states_at_the_fermi_level_per_eV_per_atom_of_its_element": {"Yb 5d": 0.24, "Yb 4f": 0.72, "Pd 4d": 0.16, "H 1s": 0.041}}, "ground_state": {"method": "r²SCAN", "program": "our DFT code", "energy_above_hull_meV_per_atom": 12, "magnetic_order": "none"}, "notes_on_the_results": {"notes": ["No value is given for the mean density of states from −0.3 to 0 eV, since the k-mesh may be too coarse for it.", "Within 1.5 eV of the Fermi level the density of states, per eV and atom and averaged over about 0.1 eV, is highest (12.64) at −0.30 eV. It stays above half of that from −0.38 to −0.18 eV. Within 1.5 eV of the Fermi level it is lowest (0.043) at +1.40 eV."]}, "run_times": {"this_property": ["Our DFT code, r²SCAN single point with density of states (5 atoms, 10×10×10 k-mesh, 18×18×18 k-mesh for the density of states): 11 s on 4 vCPUs (AMD EPYC)."]}}